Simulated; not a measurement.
{"formula": "CdInPSe", "space_group": "R3m", "property": "barrier to an atom's migration", "of": {"atom": "Se", "mechanism": "interstitial", "path": "the easiest"}, "method": {"name": "r²SCAN+rVV10 in a supercell, on paths from nudged elastic bands in the learned potential PET-MAD", "program": "The DFT code, with UPET 0.3.1 and ASE 3.30 for the paths", "known_error": "For insulators' own interstitials we have compared only four barriers with measurements, and plain r²SCAN was 0.2 to 0.4 eV too low for F in three fluorites, and 0.06 for Ag in AgBr."}, "notes": ["The barrier is the least energy, above the lowest form of one isolated interstitial, at which the hops that were found join into an endless path. The energy to make the interstitial, its binding to other defects, and zero-point motion are left out.", "The supercell has 64 atoms and repeats every 12.0 Å, with the crystal's lattice held. The supercell is neutral, but its interstitial may pass charge to the crystal's bands, and a real one may be charged.", "The potential's own figures, the hops' lengths, the neighbours at the saddle and the size corrections come from structures that the learned potential PET-MAD relaxed and DFT didn't. The potential was trained on r²SCAN.", "Each energy has its own size correction, for the strain between the defect and its periodic copies, which the potential finds in a cell of 256 atoms.", "For such a defect a potential can be much farther from DFT than for a simple ion in a salt.", "The search follows a limited number of forms and hops, and can miss a lower path.", "Fixed settings of the search for hops, unless a run says otherwise: BFGS relaxes the defect's forms to 0.015 eV/Å or for 150 steps, whichever comes first. Each hop is first relaxed halfway along, in up to 5 of the roomiest ways past the atoms in between. Only hops that may bear on a barrier, and a few more, get a band, by one of those ways. Another way gets one only if its middle lies below that band's top, so a lower way can be missed. A band starts with 5 to 9 images between its ends, and has springs of 1 eV/Å² and the improved tangent. FIRE moves it to 0.3 eV/Å or for 25 steps, and then, with its top image climbing and looser limits for the others, to 0.04 eV/Å or for 80 steps. A band that passes a resting place is split there. A top image that hasn't settled is then moved on its own, by BFGS. A hop is given up if its ends relax to other places, if over 0.12 eV/Å is left on its top image, or if an atom jumps over 2.2 Å between images. In a larger cell BFGS relaxes each form and saddle to 0.01 eV/Å or for 110 steps, with a saddle kept from moving along its unstable mode, or along its band if none is found. It counts as lost there if its fastest atom's distance to one of its 4 nearest neighbours changes by over 0.3 Å. Any band still running 120 minutes into the search is stopped, and so is any relaxation at 180 minutes.", "Fixed settings of the denser bands in PET-MAD: up to 12 hops that still have no saddle, and may decide the easiest path or the barrier that was asked for, get such bands from two starts, and keep the lower. Those have 7 to 35 images between their ends, whatever number the run has set, and springs of 5 eV/Å². FIRE moves them whole for up to 250 steps, and only then do their top images climb, by BFGS. They are given up 220 minutes into the search, and in this potential the search's other two limits on time are 180 minutes longer than usual.", "Fixed settings of DFT's correction of a hop: it takes up to 10 quasi-Newton steps, which start from the potential's force constants and move no atom over 0.2 Å. They end once the next is predicted to change the energy by under 0.02 eV, or 0.06 after the last that is allowed, and that change is added. A saddle whose first forces reach 0.15 eV/Å (rms) is also tested by a step off it, if any step is left."], "caution": "The crystal's structure or ground state is in some doubt; see the notes after the results.", "structure": {"cell": {"a": 4.211, "c": 20.953}, "sites": [["Cd", "3a", 0, 0, 0], ["In", "3a", 0, 0, 0.4903], ["P", "3a", 0, 0, 0.1207], ["Se", "3a", 0, 0, 0.6165]], "relaxed_in": "r²SCAN+rVV10", "starting_structure": "a calculated one, made by putting other elements into a structure from the Materials Project or the Crystallography Open Database and relaxing it with the learned potential PET-OMat"}, "values": {"barrier_eV": 0.71, "path_crosses_the_crystal": "in all three directions", "hops_calculated_in_DFT": [{"between": "form A and form B", "length_Å": 0.98, "saddle_above_the_lowest_form_eV": 0.64}, {"between": "form A and form D", "atoms_move_by_Å": [1.57, 1.31], "saddle_above_the_lowest_form_eV": 0.65}, {"between": "form C and form D", "atoms_move_by_Å": [1.36, 1.25], "saddle_above_the_lowest_form_eV": 0.71}], "neighbours_of_the_atom_that_moves_farthest": {"at_the_limiting_saddle": "1 In at 2.45 Å and 1 P at 2.47 Å", "nearest_other_atom_there": "Se at 2.66 Å", "nearest_In_there_had_they_not_moved": "1.87 Å"}, "size_correction_in_the_barrier_eV": 0.02, "by_the_learned_potential_alone": {"barrier_eV": 0.75, "energies_along_the_limiting_hop_without_size_correction_eV": [0.19, 0.29, 0.57, 0.73, 0.65, 0.53, 0.52], "limiting_hop_bows_by_Å": 0.0}}, "ground_state": {"method": "r²SCAN+rVV10", "program": "dft", "energy_above_hull_meV_per_atom": 18, "magnetic_order": "none"}, "notes_on_the_results": {"notes": ["As the potential relaxes it, without DFT, the interstitial can rest in several forms. Form A is at (0.29, 0.15, 0.06), with 1 P at 2.26 Å and 1 Cd at 2.54 Å. Form B, which is 0.17 eV higher, is at (0.37, 0.03, 0.10), with 1 P at 2.26 Å and 1 In at 2.52 Å. Form C, which is 0.16 eV higher, is at (0.09, 0.18, 0.19), with 1 P at 2.26 Å and 1 In at 2.49 Å. Form D, which is 0.54 eV higher, is a pair of Se atoms 2.40 Å apart, in place of one on a site of Se.", "For the lowest interstitial, the limiting saddle and the other saddles, DFT's energy is that of a structure which the potential relaxed and DFT didn't, since DFT's forces on it were already small. The path also needs 1 other kind of hop, with a lower saddle, which this calculation left to the potential.", "The interstitial and the saddle were both started with a spin, and ended with none.", "On the potential's interstitial and saddle, r²SCAN+rVV10 found forces of 0.04 eV/Å (rms), for which the change from relaxing, under 0.02 eV, was only estimated.", "Of 29 candidate hops, the potential has a finished band for 25. The search dropped 3 of the 29 beforehand, for lying over about 5 eV halfway or for sliding to another resting place. With no correction for the cell's size, it has the limiting hop's top at 0.73 eV. The lowest hops that this calculation left to the potential are one from form A to form A, of 1.84 Å along a, with its top at 0.10 eV; one from form C to form B, of 2.24 Å, at 0.45 eV; one from form C to form C, of 1.14 Å in the ab plane, at 0.78 eV. Those with no finished band include one from form B to form B, of 1.25 Å along a, whose roughly relaxed middle lies at 1.07 eV.", "In the supercell the potential has 0.73 eV for the saddle that limits its own easiest path, and on the same structures, with no atom moved, a second potential, PET-OMat, has 0.64 eV.", "The remaining notes are on the crystal's structure and ground state.", "At its size, the gap in r²SCAN+rVV10 is typically 20 to 40% too narrow, by our tests, and can be under half the real one."]}, "run_times": {"this_property": ["The learned potential PET-MAD, relaxations and nudged elastic bands for an interstitial's hops, then single points of the smaller cell in PET-OMat (65 atoms, at least 25 paths, minima and saddles relaxed again with 257 atoms): 3.2 h on 16 vCPUs (AMD EPYC).", "The learned potential PET-MAD, finite-difference Hessian to precondition DFT's steps, 4 runs (65 atoms): 40 to 42 s each on 4 vCPUs (Intel Xeon), summing to 2.7 min.", "r²SCAN+rVV10 single point, 4 runs (65 atoms, 4 k-points, spin-polarised): 32 to 87 s each on 16 vCPUs, summing to 3.4 min.", "Together these used 52 vCPU-hours."]}}